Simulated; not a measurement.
{"material": "amorphous Sn₀.₈La₀.₂O₁.₉ on 4H-SiC", "family": "amorphous insulators on GaN and silicon carbide", "design": {"channel": "4H-SiC", "host": "Sn", "guest": "La", "share": 0.2, "nitrogen": 0}, "what": "one cell of amorphous Sn₀.₈La₀.₂O₁.₉", "formula": "La8Sn32O76", "method": "Quenched from the melt with the learned potential PET-MAD, which also gave the vibrations, and relaxed with its cell in r²SCAN (our DFT code). The gap with vibrations is from one snapshot, so its difference from the gap at rest is noisy. A gap is at Γ. It passes over one filled level for every 20 anions, and up to as many empty ones that are spread over fewer than ten atoms. The optical permittivity is from r²SCAN in VASP.", "check_against_measurements": {"summary": "Barriers for holes were compared with 18 photoemission values from three groups, mostly of simple oxides on GaN. A change of insulator within one group's values was 0.63 eV off, against 1.03 eV for predicting no change, but among the metal oxides alone it was hardly better than predicting no change. Barriers for electrons failed the same check (1.6 eV off, no better than no change), and oxynitrides, the interface's own dipole and the other properties are unchecked.", "properties": {"barrier for holes": {"bar": "missed, with an error in a change of 0.63 eV, where 0.5 was allowed and predicting no change gives 1.03", "least_change_taken_as_resolved": "0.65 eV"}}, "failed": {"barrier for electrons": "an error in a change of 1.63 eV, against a bar of 0.50 and 1.60 for predicting no change"}}, "known_limit": "Against 12 measured cases on GaN and SiC, ten of this method's conduction edges were within about 0.8 eV, as often high as low. MgO's was about 3 eV too low, and that of an oxide of Al and Ti 1.5 eV too high. So a change in the barrier for electrons between insulators was no better than predicting none.", "caveats": ["By our own rule, a cell is partly crystallised if its cations' strongest Bragg peak is over half a perfect crystal's. Glassy ones have 0.15 to 0.4 of it, and some lie between.", "The hybrid's gaps of these glasses can miss those of real films by about 2 eV either way. Silica's is 9.9 eV against a measured 8.9 (Afanas'ev and Stesmans, 2000), and MgO's barriers on GaN are 2.3 eV for holes and 0.1 for electrons, against a measured 1.2 and 2.8 (Supardan and colleagues, 2019)."], "quench_ps": 14.4, "partly_crystallised": false, "density_g_cm3": 6.043, "optical_permittivity_zz": 4.009, "gap_ev": {"r2scan": 1.99, "hse06": 2.981, "dielectric_dependent_pbe0": 3.708, "dielectric_dependent_pbe0_with_vibrations": 3.473}, "cations": {"La": {"anions_around": 7.625, "median_bond_angstrom": 2.525}, "Sn": {"anions_around": 5.688, "median_bond_angstrom": 2.06}}, "largest_force_left_ev_angstrom": 0.043, "structure_from_learned_potential": {"lattice_angstrom": [[11.904, 0.0, 0.0], [0.0, 11.904, 0.0], [0.0, 0.0, 11.904]], "sites_fractional": [["O", 0.6561, 0.1207, 0.4203], ["O", 0.9703, 0.9648, 0.5296], ["O", 0.4502, 0.4843, 0.3953], ["O", 0.6651, 0.3064, 0.5418], ["O", 0.5915, 0.9278, 0.8214], ["O", 0.1173, 0.2002, 0.0123], ["O", 0.5409, 0.2829, 0.2799], ["Sn", 0.5685, 0.0925, 0.8288], ["O", 0.2013, 0.4917, 0.6472], ["O", 0.1687, 0.7565, 0.1557], ["O", 0.5721, 0.707, 0.4134], ["O", 0.3363, 0.6461, 0.5212], ["O", 0.9937, 0.9262, 0.9745], ["O", 0.3006, 0.8365, 0.389], ["Sn", 0.0538, 0.3095, 0.8971], ["O", 0.3107, 0.8519, 0.9465], ["Sn", 0.8584, 0.8192, 0.9554], ["Sn", 0.3358, 0.7428, 0.0735], ["O", 0.7106, 0.4147, 0.3054], ["O", 0.346, 0.3529, 0.196], ["O", 0.2328, 0.353, 0.4463], ["Sn", 0.3307, 0.4295, 0.7364], ["Sn", 0.3544, 0.0055, 0.013], ["Sn", 0.1744, 0.7478, 0.3259], ["Sn", 0.5949, 0.68, 0.2417], ["O", 0.9137, 0.8052, 0.1341], ["Sn", 0.7407, 0.2978, 0.956], ["O", 0.7072, 0.15, 0.8944], ["O", 0.7618, 0.6842, 0.3081], ["La", 0.013, 0.797, 0.6245], ["Sn", 0.6738, 0.4361, 0.6616], ["Sn", 0.0579, 0.8922, 0.1379], ["O", 0.4351, 0.139, 0.9137], ["O", 0.8475, 0.1456, 0.3185], ["O", 0.8429, 0.4541, 0.6226], ["O", 0.2324, 0.5765, 0.3183], ["La", 0.8583, 0.5812, 0.8124], ["O", 0.6061, 0.8573, 0.2647], ["O", 0.9869, 0.4302, 0.8091], ["O", 0.3433, 0.8996, 0.157], ["Sn", 0.5828, 0.379, 0.4143], ["O", 0.3253, 0.1494, 0.1137], ["La", 0.8893, 0.3337, 0.197], ["O", 0.0248, 0.1707, 0.8047], ["O", 0.0488, 0.4728, 0.4727], ["La", 0.6815, 0.7935, 0.6963], ["O", 0.4296, 0.1872, 0.4601], ["O", 0.0762, 0.2893, 0.2454], ["O", 0.5233, 0.9826, 0.0445], ["Sn", 0.4378, 0.8958, 0.2915], ["Sn", 0.3679, 0.517, 0.2333], ["Sn", 0.2896, 0.2263, 0.5431], ["La", 0.689, 0.0466, 0.2087], ["O", 0.7433, 0.4486, 0.055], ["O", 0.6661, 0.9235, 0.5459], ["O", 0.0127, 0.0512, 0.2022], ["O", 0.7224, 0.2355, 0.1247], ["Sn", 0.7943, 0.2064, 0.4704], ["O", 0.4813, 0.4643, 0.6358], ["O", 0.994, 0.609, 0.668], ["Sn", 0.8492, 0.6485, 0.1523], ["Sn", 0.2054, 0.5444, 0.4843], ["O", 0.243, 0.1426, 0.3216], ["O", 0.0752, 0.9762, 0.7397], ["O", 0.8599, 0.162, 0.6136], ["O", 0.814, 0.7384, 0.5322], ["Sn", 0.3702, 0.8236, 0.5526], ["La", 0.8508, 0.5501, 0.4379], ["O", 0.8139, 0.9281, 0.3295], ["O", 0.8948, 0.3381, 0.4139], ["O", 0.9104, 0.3039, 0.9906], ["O", 0.4912, 0.0572, 0.2639], ["O", 0.0432, 0.1414, 0.4428], ["Sn", 0.0657, 0.3053, 0.4168], ["O", 0.5758, 0.1375, 0.6714], ["La", 0.5844, 0.5564, 0.9379], ["O", 0.7011, 0.7396, 0.8956], ["Sn", 0.3948, 0.1945, 0.2764], ["O", 0.6509, 0.5172, 0.505], ["O", 0.4246, 0.7106, 0.2348], ["Sn", 0.719, 0.8218, 0.4179], ["O", 0.2113, 0.3666, 0.8651], ["O", 0.2245, 0.8331, 0.6383], ["O", 0.4205, 0.4717, 0.8655], ["O", 0.4981, 0.7389, 0.6275], ["O", 0.554, 0.3486, 0.0103], ["Sn", 0.6002, 0.8527, 0.9757], ["O", 0.1058, 0.6876, 0.4649], ["O", 0.3191, 0.5743, 0.0822], ["Sn", 0.154, 0.1489, 0.1756], ["O", 0.4951, 0.7247, 0.0058], ["Sn", 0.0195, 0.1118, 0.6222], ["O", 0.9207, 0.5284, 0.2382], ["O", 0.3438, 0.2724, 0.6892], ["O", 0.4682, 0.929, 0.4533], ["O", 0.7453, 0.9201, 0.0321], ["O", 0.689, 0.6714, 0.1031], ["Sn", 0.9579, 0.0119, 0.3648], ["Sn", 0.5491, 0.0544, 0.5324], ["Sn", 0.0193, 0.4436, 0.646], ["Sn", 0.4993, 0.5993, 0.5288], ["O", 0.0699, 0.2874, 0.5996], ["La", 0.3589, 0.3142, 0.9898], ["O", 0.0622, 0.8756, 0.3124], ["O", 0.8998, 0.6514, 0.9883], ["O", 0.5352, 0.5234, 0.1836], ["O", 0.1977, 0.0982, 0.6], ["O", 0.1716, 0.0029, 0.0664], ["O", 0.4043, 0.9709, 0.6489], ["Sn", 0.2504, 0.9815, 0.7136], ["Sn", 0.6241, 0.3773, 0.16], ["O", 0.8848, 0.7939, 0.7876], ["O", 0.7074, 0.4004, 0.8246], ["Sn", 0.0864, 0.0485, 0.9073], ["O", 0.2494, 0.0519, 0.8646], ["O", 0.6681, 0.5912, 0.7321]]}, "structure_after_r2scan": {"lattice_angstrom": [[11.954, -0.247, 0.084], [-0.247, 11.865, -0.134], [0.084, -0.134, 11.875]], "sites_fractional": [["O", 0.649, 0.1136, 0.4312], ["O", 0.9694, 0.9628, 0.5278], ["O", 0.453, 0.4879, 0.3905], ["O", 0.6615, 0.3042, 0.545], ["O", 0.5937, 0.922, 0.8215], ["O", 0.11, 0.1929, 0.0108], ["O", 0.5467, 0.2785, 0.2694], ["Sn", 0.5682, 0.0861, 0.8459], ["O", 0.2011, 0.4942, 0.6469], ["O", 0.1672, 0.7536, 0.1547], ["O", 0.5779, 0.7097, 0.4118], ["O", 0.3386, 0.6496, 0.5142], ["O", 0.9945, 0.9234, 0.9739], ["O", 0.2983, 0.8437, 0.3902], ["Sn", 0.0546, 0.3084, 0.8974], ["O", 0.3114, 0.8443, 0.9452], ["Sn", 0.8545, 0.8167, 0.9618], ["Sn", 0.3335, 0.739, 0.0723], ["O", 0.7059, 0.4147, 0.318], ["O", 0.3497, 0.3564, 0.1947], ["O", 0.2262, 0.3639, 0.4409], ["Sn", 0.3273, 0.4308, 0.7357], ["Sn", 0.3492, 0.0025, 0.011], ["Sn", 0.1724, 0.7486, 0.3255], ["Sn", 0.5931, 0.6868, 0.237], ["O", 0.9107, 0.8002, 0.1346], ["Sn", 0.7415, 0.3025, 0.9589], ["O", 0.7108, 0.1519, 0.8966], ["O", 0.7602, 0.6791, 0.3047], ["La", 0.0136, 0.7969, 0.626], ["Sn", 0.6771, 0.4343, 0.6628], ["Sn", 0.0576, 0.8865, 0.1378], ["O", 0.4274, 0.1427, 0.9081], ["O", 0.8418, 0.1398, 0.3203], ["O", 0.8442, 0.4519, 0.6231], ["O", 0.2283, 0.5775, 0.3165], ["La", 0.8653, 0.5772, 0.8132], ["O", 0.5959, 0.8605, 0.2452], ["O", 0.9914, 0.426, 0.808], ["O", 0.3515, 0.8958, 0.1532], ["Sn", 0.5659, 0.3664, 0.421], ["O", 0.3237, 0.1509, 0.112], ["La", 0.8922, 0.3338, 0.1962], ["O", 0.0246, 0.1691, 0.802], ["O", 0.0447, 0.4744, 0.4734], ["La", 0.6876, 0.7864, 0.7038], ["O", 0.4308, 0.2385, 0.4452], ["O", 0.0763, 0.2867, 0.2423], ["O", 0.5234, 0.9973, 0.0248], ["Sn", 0.4362, 0.8975, 0.2935], ["Sn", 0.3685, 0.5229, 0.2344], ["Sn", 0.2855, 0.2378, 0.5295], ["La", 0.6845, 0.0512, 0.2153], ["O", 0.757, 0.4607, 0.0697], ["O", 0.6816, 0.9149, 0.5554], ["O", 0.0119, 0.0455, 0.2033], ["O", 0.7251, 0.242, 0.1246], ["Sn", 0.7894, 0.2061, 0.4726], ["O", 0.4661, 0.4672, 0.6316], ["O", 0.002, 0.6099, 0.6743], ["Sn", 0.8435, 0.6353, 0.1476], ["Sn", 0.2029, 0.5475, 0.4831], ["O", 0.2429, 0.1486, 0.3238], ["O", 0.0754, 0.9799, 0.7312], ["O", 0.8583, 0.1573, 0.61], ["O", 0.8196, 0.7298, 0.5351], ["Sn", 0.3725, 0.8208, 0.5535], ["La", 0.8454, 0.5436, 0.4337], ["O", 0.8077, 0.9238, 0.3321], ["O", 0.8926, 0.3354, 0.4122], ["O", 0.9117, 0.309, 0.9903], ["O", 0.4826, 0.06, 0.267], ["O", 0.0402, 0.1418, 0.4383], ["Sn", 0.0615, 0.3067, 0.4143], ["O", 0.5833, 0.1322, 0.6864], ["La", 0.5857, 0.5587, 0.9411], ["O", 0.7002, 0.7415, 0.8998], ["Sn", 0.3943, 0.2006, 0.2697], ["O", 0.6446, 0.514, 0.5121], ["O", 0.4207, 0.7043, 0.2402], ["Sn", 0.7278, 0.8105, 0.4247], ["O", 0.2124, 0.3683, 0.8693], ["O", 0.2269, 0.8366, 0.6379], ["O", 0.4235, 0.4686, 0.8644], ["O", 0.4998, 0.7402, 0.6279], ["O", 0.5666, 0.3529, 0.0107], ["Sn", 0.6007, 0.8568, 0.9799], ["O", 0.1079, 0.6897, 0.4676], ["O", 0.3188, 0.57, 0.0805], ["Sn", 0.1534, 0.1471, 0.1756], ["O", 0.4962, 0.7273, 0.0143], ["Sn", 0.0177, 0.1126, 0.6177], ["O", 0.9244, 0.5307, 0.2393], ["O", 0.3306, 0.2732, 0.6825], ["O", 0.4816, 0.9199, 0.4556], ["O", 0.7463, 0.9257, 0.0348], ["O", 0.6905, 0.6777, 0.0999], ["Sn", 0.9544, 0.0079, 0.364], ["Sn", 0.5655, 0.0336, 0.5549], ["Sn", 0.0205, 0.4439, 0.6453], ["Sn", 0.4989, 0.5989, 0.5268], ["O", 0.0676, 0.2874, 0.5963], ["La", 0.3639, 0.3176, 0.9888], ["O", 0.0591, 0.871, 0.3121], ["O", 0.9009, 0.65, 0.9866], ["O", 0.537, 0.5267, 0.1786], ["O", 0.1995, 0.1005, 0.5858], ["O", 0.1742, 0.9985, 0.0707], ["O", 0.4074, 0.9751, 0.6458], ["Sn", 0.2505, 0.9925, 0.7022], ["Sn", 0.6302, 0.3859, 0.1661], ["O", 0.8847, 0.7921, 0.791], ["O", 0.7146, 0.4024, 0.8273], ["Sn", 0.0834, 0.0473, 0.9022], ["O", 0.2456, 0.0413, 0.8629], ["O", 0.6683, 0.5866, 0.7389]]}, "run_times": ["r²SCAN and HSE06 on the channel's crystal in our DFT code (8 atoms): 8 s on 16 vCPUs (Intel Xeon).", "melt, quench and vibrations of the glass with PET-MAD, 6 runs (116 atoms): 1,493 to 1,889 s each on 4 vCPUs (AMD EPYC, Intel Xeon).", "r²SCAN relaxation of the glass in our DFT code, 6 runs (116 atoms): 153 to 797 s each on 16 vCPUs (AMD EPYC, Intel Xeon).", "levels of the glass in our DFT code, once with HSE06 and twice with dielectric-dependent PBE0, 6 runs (116 atoms): 384 to 1,039 s each on 16 vCPUs (AMD EPYC, Intel Xeon).", "melt and quench of the insulator on the channel with PET-MAD, 10 runs (267 atoms): 679 to 1,746 s each on 16 vCPUs (AMD EPYC, Intel Xeon).", "r²SCAN relaxation of the stack in our DFT code, 10 runs (363 atoms): 185 to 957 s each on 16 vCPUs (AMD EPYC, Intel Xeon)."]}